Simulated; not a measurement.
{"formula": "Zr5C4N", "space_group": "R-3m", "property": "phonon spectrum", "method": {"name": "harmonic phonons by finite displacements in r²SCAN", "program": "The DFT code for the forces and phonopy 4.13 for the interpolation, with our own scripts for the force constants and sums", "known_error": "In our tests on crystals that r²SCAN makes metals without moments, the entropy at 298 K was typically 2% from the measured one and at worst 13% too low (13 crystals), the highest optical frequency at Γ, without any longitudinal shift, typically 4% and at worst 14% (14), and the zone's boundary wasn't tested."}, "notes": ["The force constants are from frozen waves at 8 distinct wavevectors, on a superlattice that is at least 13 Å across.", "The electrons are smeared by 0.15 eV, which weakens any anomaly that comes from the Fermi surface.", "The sums over the modes are given whether or not the crystal survives to each temperature, and leave out anharmonicity, thermal expansion and the electrons' part.", "The k-points can move a metal's low modes far: in our tests a denser mesh raised one by half in one metal, and made a large imaginary one real in another.", "An instability that the Fermi surface causes between the calculated wavevectors could be missed, as could a weak one to a uniform strain.", "The Debye temperature is that of a Debye spectrum with the same mean frequency, and can lie far from the usual one, which rests on the sound waves.", "The dispersion's lines are in the reciprocal axes of the conventional cell, and run from Γ up to the wave that doubles the primitive cell. A point with * is interpolated, which is least sure for the lowest branches, and can make a real mode imaginary.", "Wavevectors q are in the reciprocal axes of the conventional cell."], "values": {"has_imaginary_modes": false, "highest_frequency_cm-1": 673, "optical_frequencies_at_gamma_cm-1": [102, 102, 115, 115, 159, 159, 174, 178, 178, 182, 304, 321, 360, 360, 430, 481, 481, 484, 487, 487, 519, 519, 528, 531, 531, 643, 661], "frequencies_at_zone_boundary_cm-1": {"q = (0, 0, 3/2)": [59, 59, 64, 64, 96, 101, 133, 133, 152, 152, 179, 179, 248, 262, 334, 360, 360, 442, 463, 487, 487, 495, 495, 507, 507, 534, 534, 577, 616, 667], "q = (1/2, 0, 1/2)": [165, 171, 178, 188, 200, 202, 204, 215, 216, 217, 248, 261, 290, 292, 330, 398, 447, 460, 490, 507, 513, 517, 533, 536, 540, 542, 571, 610, 636, 673], "q = (0, 1/2, 1)": [165, 174, 176, 189, 191, 202, 211, 216, 217, 222, 251, 263, 264, 319, 320, 400, 446, 461, 503, 507, 512, 522, 531, 531, 539, 544, 574, 593, 652, 668]}, "dispersion_cm-1": {"(ζ, 0, 0)": {"ζ = 0": [0, 0, 0, 102, 102, 115, 115, 159, 159, 174, 178, 178, 182, 304, 321, 360, 360, 430, 481, 481, 484, 487, 487, 519, 519, 528, 531, 531, 643, 661], "ζ = 3/4": [125, 132, 134, 140, 160, 172, 177, 193, 196, 201, 216, 230, 243, 280, 293, 372, 417, 428, 468, 491, 495, 499, 517, 523, 539, 561, 576, 602, 607, 631], "ζ = 3/2": [165, 174, 176, 189, 191, 202, 211, 216, 217, 222, 251, 263, 264, 319, 320, 400, 446, 461, 503, 507, 512, 522, 531, 531, 539, 544, 574, 593, 652, 668]}, "(ζ, ζ, 0)": {"ζ = 0": [0, 0, 0, 102, 102, 115, 115, 159, 159, 174, 178, 178, 182, 304, 321, 360, 360, 430, 481, 481, 484, 487, 487, 519, 519, 528, 531, 531, 643, 661], "ζ = 1/3*": [188, 190, 190, 207, 210, 222, 223, 233, 233, 237, 265, 272, 272, 278, 278, 436, 437, 456, 526, 526, 529, 532, 545, 545, 545, 599, 599, 611, 613, 615], "ζ = 1/2": [165, 174, 176, 189, 191, 202, 211, 216, 217, 222, 251, 263, 264, 319, 320, 400, 446, 461, 503, 507, 512, 522, 531, 531, 539, 544, 574, 593, 652, 668]}, "(0, 0, ζ)": {"ζ = 0": [0, 0, 0, 102, 102, 115, 115, 159, 159, 174, 178, 178, 182, 304, 321, 360, 360, 430, 481, 481, 484, 487, 487, 519, 519, 528, 531, 531, 643, 661], "ζ = 3/4*": [32, 32, 51, 87, 87, 126, 126, 139, 156, 156, 179, 179, 217, 287, 329, 360, 360, 435, 472, 485, 485, 488, 488, 514, 514, 533, 533, 552, 632, 664], "ζ = 3/2": [59, 59, 64, 64, 96, 101, 133, 133, 152, 152, 179, 179, 248, 262, 334, 360, 360, 442, 463, 487, 487, 495, 495, 507, 507, 534, 534, 577, 616, 667]}}, "density_of_states": {"bin_width_cm-1": 40, "percent_of_modes": [0, 0, 2, 6, 15, 13, 9, 5, 0, 2, 5, 3, 11, 14, 5, 8, 2]}, "mean_frequency_cm-1": 367, "mean_frequency_by_element_cm-1": {"Zr": 213, "C": 542, "N": 432}, "debye_temperature_of_the_mean_frequency_K": 703, "widest_gap_cm-1": 26, "branch_groups": [{"branches": 15, "range_cm-1": [0, 334], "kinetic_energy_percent": {"Zr": 99}}, {"branches": 15, "range_cm-1": [360, 673], "kinetic_energy_percent": {"C": 79, "N": 20}}], "zero_point_energy_meV_per_atom": 68.2, "vibrational_free_energy_meV_per_atom": {"50 K": 68, "100 K": 67, "200 K": 60, "298 K": 46, "600 K": -34, "1000 K": -194}, "vibrational_entropy_J_per_K_mol_atoms": {"50 K": 0.5, "100 K": 3.2, "200 K": 10.5, "298 K": 17.3, "600 K": 32.2, "1000 K": 44.4}, "isochoric_heat_capacity_J_per_K_mol_atoms": {"50 K": 1.6, "100 K": 6.8, "200 K": 14.7, "298 K": 18.9, "600 K": 23.1, "1000 K": 24.3}, "isochoric_specific_heat_at_298_K_J_per_g_K": 0.365, "mean_on_site_force_constant_N_per_m": {"Zr": 264, "C": 211, "N": 158}, "rms_displacement_along_one_axis_at_298_K_Å": {"Zr": 0.05, "C": 0.06, "N": 0.064}, "rms_displacement_along_one_axis_at_0_K_Å": {"Zr": 0.031, "C": 0.052, "N": 0.054}, "rms_displacement_by_axis_at_298_K_Å": {"Zr": {"c": 0.049, "perpendicular to c": 0.05}, "C": {"c": 0.06, "perpendicular to c": 0.059}, "N": {"c": 0.062, "perpendicular to c": 0.065}}}, "structure": {"cell": {"a": 3.319, "c": 40.554}, "sites": [["Zr", "3a", 0, 0, 0], ["Zr", "6c", 0, 0, 0.2007], ["Zr", "6c", 0, 0, 0.3996], ["C", "6c", 0, 0, 0.1017], ["C", "6c", 0, 0, 0.2995], ["N", "3b", 0, 0, 0.5]], "relaxed_in": "r²SCAN", "starting_structure": "a calculated one, made by putting other elements into a structure from the Materials Project or the Crystallography Open Database and relaxing it with the learned potential PET-OMat"}, "ground_state": {"method": "r²SCAN", "program": "dft", "energy_above_hull_meV_per_atom": 10, "magnetic_order": "none"}, "notes_on_the_results": {"notes": ["The zone's boundary is listed only where a wave doubles the cell. The softest mode there has 91% of its kinetic energy on Zr, and moves the atoms mostly perpendicular to c.", "The remaining notes are on the crystal's structure and ground state.", "Another structure of this formula, one from Alexandria in space group Immm, lies 10 meV per atom below the crystal."]}, "run_times": {"this_property": ["r²SCAN single point, 40 runs: from 12 s (10 atoms, 1,024 k-points) to 9.0 min (20 atoms, 512 k-points) on 4 vCPUs, summing to 2.1 h.", "r²SCAN single point, 27 runs (40 atoms, 256 k-points): 65 s to 3.5 min each on 16 vCPUs, summing to 58 min.", "r²SCAN single point, 9 runs (40 atoms, 256 k-points): 6 to 7 s each on one H100 GPU, summing to 57 s.", "phonopy, phonon spectrum and thermal properties from given force constants (10 atoms): 3 s on 4 vCPUs (Intel Xeon).", "phonopy, phonon density of states from given force constants (10 atoms): 2 s on 4 vCPUs (AMD EPYC).", "phonopy, phonon dispersion from given force constants (10 atoms): 2 s on 4 vCPUs (Intel Xeon).", "Together these used 24 vCPU-hours and 57 s of an H100."]}}